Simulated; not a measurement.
{"formula": "Na2ZnCoF6", "space_group": "P2_1/c", "property": "magnetic ground state among collinear orders", "method": {"name": "r²SCAN+U (U = 2.3 eV on Co)", "program": "dft", "known_error": "On oxides and halides with a U in our tests, it told rightly whether a magnet has a net moment or is an antiferromagnet in 158 of 184, missed measured ordered moments by 0.3 μB on average, and gave an order to 10 of 11 that really have none. Its competing phases and elements may have used any of our builds. Put on one zero, their energies agreed within 0.13 meV per atom in nine of ten, but about one magnetic run in fifty ended in another state."}, "notes": ["The moments are spins alone, and a site's is that within a sphere whose radius is about 0.4 of its atom's shortest bond.", "In our tests on five chlorides and bromides, the gap in r²SCAN with a U was up to 1.5 eV too narrow. We have tested no fluoride, whose gap may be several eV too narrow."], "caution": "Some of these results are doubtful; see the notes after them.", "structure": {"cell": {"a": 5.377, "b": 5.597, "c": 9.4, "beta": 124.73}, "sites": [["Na", "4e", 0.2314, 0.0618, 0.7502], ["Zn", "2a", 0, 0, 0], ["Co", "2d", 0.5, 0, 0.5], ["F", "4e", 0.1351, 0.2008, 0.4402], ["F", "4e", 0.246, 0.6997, 0.4434], ["F", "4e", 0.3601, 0.0428, 0.2489]], "relaxed_in": "r²SCAN+U (U = 2.3 eV on Co)", "starting_structure": "a calculated one from the Alexandria database"}, "values": {"magnetic_order": "antiferromagnetic", "kind_of_order_is_decided_in_this_method": true, "net_moment_μB_per_formula_unit": 0.0, "site_moments_μB": {"Co": [2.64, -2.64]}, "list_of_orders": [{"order": "the ground state's order (spins opposed in all of the Co–Co pairs at 5.38 Å, half at 5.48 Å and all at 5.60 Å)", "energy_meV_per_magnetic_atom": -0.9}, {"order": "spins opposed in none of the Co–Co pairs at 5.38 Å, all at 5.48 Å and none at 5.60 Å", "energy_meV_per_magnetic_atom": -0.7}, {"order": "spins opposed in none of the Co–Co pairs at 5.38 Å, half at 5.48 Å and all at 5.60 Å", "energy_meV_per_magnetic_atom": -0.7}, {"order": "spins opposed in all of the Co–Co pairs at 5.38 Å, half at 5.48 Å and none at 5.60 Å", "energy_meV_per_magnetic_atom": -0.6}, {"order": "parallel spins", "energy_meV_per_magnetic_atom": 0}]}, "ground_state": {"method": "r²SCAN+U", "program": "dft", "energy_above_hull_meV_per_atom": 1}, "notes_on_the_results": {"notes": ["By their coarse meshes of k-points, the list's energies can be several meV off.", "The lowest orders that were compared lie within 1 meV per magnetic atom of each other, so in this method the crystal would order only below about 10 K, if at all, unless other pairs of spins couple more strongly.", "Spins are opposed in all of the Co–Co pairs at 5.38 Å and in half at 5.48 Å. The spins form alternating (1 1 −1) layers, 3.9 Å apart.", "This is the lowest state found from nine collinear starts. The list's distances and energies, per Co, are from rougher runs with fewer k-points, on the structure relaxed from parallel spins. With the full k-points, and relaxed only where that promised a gain, this state lies 0.9 meV per Co below parallel spins. Relaxing this order promised next to no gain, so its structure is the one to which the parallel start relaxed. The list leaves out further states, from −0.3 up.", "The electrons with a U may settle in several states, and this is the lowest that a search found in this cell."]}}